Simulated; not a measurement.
{"formula": "CsVCl14", "space_group": "C2", "property": "refractive index and optical absorption", "method": {"name": "r²SCAN+rVV10 by independent particles, moved to HSE06's gap, without excitons, local fields, phonons or spin–orbit coupling", "program": "dft", "known_error": "We have no test on magnets, and in our tests on 54 other crystals with direct gaps over 1.2 eV, it missed the refractive index measured below the gap by 3% on average."}, "notes": ["In a magnet one shift for all transitions is crude, and those within an ion's own shell, which colour many such crystals, are missing. Local fields would lower the index and the absorption most for light polarised perpendicular to its layers. In our tests on four layered semiconductors, that index less the one within the layers was 0.2 to 0.6 too high, so a large birefringence may be half the real one, and a small one many times too small or of the wrong sign.", "HSE06 can hold up moments and open a false gap in a compound that is really a metal, as many with one d electron or a mixed valence are.", "The onsets share the error of HSE06's gap. In our tests on 44 magnetic insulators of 3d metals, HSE06 missed the measured gap, mostly an edge of absorption, by 0.7 eV on average, and was usually too wide.", "The remaining notes are on the crystal's structure and ground state.", "DFT overbinds the Cl₃⁻ ion. In our test of the free ion, Cl⁻ and Cl₂ bind by 1.07 eV in CCSD(T), but by 1.50 in r²SCAN and 1.29 in HSE06. So a crystal that holds it can seem more stable than it is, by about that difference for each ion. In our tests on three salts of Br₃⁻ and I₃⁻, which are measured from the solid halogens, r²SCAN and HSE06 differed by under 0.1 eV, against 0.6 to 0.7 for those of F₃⁻.", "Without a U, the gap in r²SCAN+rVV10 of a compound with moments on an open d shell can be several times too narrow.", "r²SCAN+rVV10 can choose the wrong magnetic order, or give one to a crystal that really has none."], "caution": "The crystal's structure or ground state is in some doubt; see the notes after the results.", "structure": {"cell": {"a": 10.169, "b": 16.674, "c": 6.531, "beta": 119.9}, "sites": [["Cs", "2a", 0, 0, 0], ["V", "2a", 0, 0.4777, 0], ["Cl", "2b", 0, 0.6034, 0.5], ["Cl", "2b", 0, 0.9559, 0.5], ["Cl", "4c", 0.085, 0.1724, 0.6675], ["Cl", "4c", 0.0716, 0.7792, 0.2612], ["Cl", "4c", 0.1101, 0.3939, 0.8778], ["Cl", "4c", 0.1248, 0.5954, 0.9015], ["Cl", "4c", 0.1953, 0.5015, 0.3463], ["Cl", "4c", 0.2528, 0.2863, 0.4105]], "relaxed_in": "r²SCAN+rVV10", "starting_structure": "a calculated one from the Alexandria database"}, "values": {"refractive_index_at_long_wavelengths": 2.3, "electronic_permittivity": 5.65, "refractive_index_at_589_nm": 1.66, "refractive_index_at_589_nm_by_polarisation": {"nearly perpendicular to the bc plane": 0.87, "along b": 1.83, "at 10° from c": 2.29}, "birefringence_at_long_wavelengths": 1.352, "birefringence_at_589_nm": 1.416, "abbe_number": null, "onset_of_direct_absorption_at_1_per_μm_eV": 1.0, "onset_above_band_gap_eV": 0.01, "onset_of_direct_absorption_at_10_per_μm_eV": 1.23, "direct_absorption_at_589_nm_per_μm": 16, "efficiency_of_an_ideal_solar_cell_0.5_μm_thick_by_direct_absorption_percent": 28.1}, "ground_state": {"method": "r²SCAN+rVV10", "program": "dft", "energy_above_hull_meV_per_atom": 115, "magnetic_order": "antiferromagnetic", "kind_of_order_is_decided_in_this_method": false}, "notes_on_the_results": {"notes": ["Every transition is moved up by 0.38 eV, which makes the least direct gap 1.00 eV, as in HSE06. That is also its band gap, to within 0.02 eV.", "The transition across r²SCAN+rVV10's least direct gap is weak: its Kane energy 2|p|²/m is 0.03 eV, as a mean over polarisations. The first transition at that point whose mean Kane energy is 1 eV or more lies 2.76 eV higher.", "Some polarisation reaches 1 per μm at 1.00 eV, and at 1.78 eV all of them do, a spread of 0.78 eV. The first polarisation lies at 44° from a and the last along b, 90° apart. In between, the strongest absorption falls back to 0.07 per μm, at 1.60 eV.", "Up to 8 eV, the mean ε₂, smoothed by 0.1 eV, has 5 peaks, of which the lowest in energy and the most prominent are 9.1 at 1.3 eV, 4.0 at 3.8 eV, 1.7 at 6.7 eV and 4.2 at 7.9 eV.", "Light of 589 nm lies above the direct gap, so the index there is the real part of a complex one, which we haven't tested and which can change fast with the wavelength. The mean index doesn't rise from 656 nm to 486, where it is 1.94 and 1.88, so it has no Abbe number.", "The mean indices, the absorption, its onsets and the efficiency are from n and k averaged over the three principal polarisations, whose permittivities are the eigenvalues of the complex tensor. The electronic permittivity is the mean of those eigenvalues in the static limit, and so needn't be the mean index squared. At 589 nm the three polarisations have indices of 0.88, 1.83 and 2.29, and coefficients 4πk/λ of 39, 4.9 and 4.4 per μm. The onsets that are given for single polarisations are for linear ones, which needn't be these. Where the polarisations differ much, a real film or powder can be far from their mean, depending on its grains' size and orientation. Strong transitions at lower photon energies push at least one polarisation's ε₁ near or below zero there. Local fields and those transitions' lifetimes would move and weaken that resonance, so the values at this wavelength are only rough.", "Sunlight (AM1.5G) offers 48.7 mA/cm² above the band gap of 0.99 eV, of which a film 500 nm thick on a mirror, with no reflection at its front, absorbs 43.6. With only the radiative loss of a perfect absorber with that gap, a film's efficiency would be 28.1%.", "At photon energies where a polarisation has a negative ε₁ and an ε₂ under 0.05, it reflects light and hardly absorbs it, so its k counts as zero in the absorption, the onsets and the efficiency. Part of the solar current comes from photon energies at which a polarisation has a negative ε₁, and a flat face would reflect over 90% of its light. Leaving those k out would lower the efficiency from 28.1 to 25.2%.", "The remaining notes are on the crystal's structure and ground state.", "The crystal's relaxation moved far from the starting structure.", "The magnetic order is undecided, since the lowest states are too close to rank with confidence.", "The gap depends on the order: in r²SCAN+rVV10 and on the same k-points, another state, with no net moment, has a gap that is 0.19 eV narrower."]}, "run_times": {"this_property": ["HSE06 single point with band energies, 2 runs (32 atoms, 8 k-points, bands at 3 k-points, spin-polarised): 51 s to 1.8 min each on 32 vCPUs.", "PBEsol+U single point, 2 runs (32 atoms, 3 k-points, spin-polarised): 25 to 27 s each on 4 vCPUs (Intel Xeon).", "PBEsol+U search for the lowest filling of the orbitals (32 atoms, 3 k-points, spin-polarised, light settings): 24 min on 4 vCPUs (Intel Xeon).", "r²SCAN+rVV10 single point with independent-particle optics (32 atoms, 48 k-points, 298 bands, k·p interpolation between the k-points, spin-polarised): 6.9 min on 16 vCPUs (Intel Xeon).", "r²SCAN+rVV10 single point with independent-particle optics (32 atoms, 48 k-points, 1 k-point for the optics, 60 empty bands, spin-polarised): 3.8 min on 16 vCPUs (Intel Xeon).", "Together these used 5.9 vCPU-hours."]}}